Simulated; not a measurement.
{"formula": "CoNi2", "space_group": "P2_1/m", "property": "relaxed structure and formation energy", "method": {"name": "r²SCAN", "program": "dft", "known_error": "On magnetic metals in our tests, it missed measured formation enthalpies by 0.08 eV per atom and volumes by 2% on average. Its competing phases and elements may have used any of our builds. Put on one zero, their energies agreed within 0.13 meV per atom in nine of ten, but about one magnetic run in fifty ended in another state."}, "notes": ["A learned potential took the relaxation's first steps, and DFT finished it. No distortion of lower symmetry was looked for, except any that an order of spins or orbitals brings, so the crystal may be unstable against one.", "The hull is built from a list of measured and predicted phases of these elements, in the same method. Most of those were relaxed by a learned potential and then loosely by DFT, which in a few left the potential's cell as it was.", "In our tests the cohesive energies of 22 transition metals missed by 0.4 eV per atom on average, and a compound carries its elements' errors in proportion.", "The states at the Fermi level are averaged over about 0.1 eV.", "A label such as Ni1 counts that element's sites, in the structure's order.", "The formation energy is relative to ferromagnetic fcc Co (lower in r²SCAN than its usual form) and ferromagnetic fcc Ni.", "r²SCAN puts the magnetic metals Cr, Fe and Co too low in energy beside many of their compounds, so one that has been made can seem unstable, most of all where that element is among its competing phases. In our tests, the formation energies of CoSb, Co₂P, Zr₂Co, HfCo₂, FeGe, FeSi and Cr₃Si lay about 0.1 to 0.2 eV per atom above measured ones, but those of Pt's alloys with Cr or Fe (CrPt₃, FePt, FePt₃ and Fe₃Pt) lay about as far below.", "r²SCAN can give a metal moments that are too large, or that the real one lacks, and can choose the wrong order."], "values": {"formation_energy_eV_per_atom": 0.017, "energy_above_hull_meV_per_atom": 33, "cohesive_energy_eV_per_atom": 4.66, "band_gap_eV": 0.0, "states_at_fermi_level_per_eV_per_atom": 1.1, "unenhanced_sommerfeld_coefficient_mJ_per_K2_per_mol_of_atoms": 2.6, "density_g_per_cm3": 9.23, "volume_Å3_per_atom": 10.57, "magnetic_order": "ferromagnetic", "kind_of_order_is_decided_in_this_method": true, "net_moment_μB_per_formula_unit": 3.29, "dimensions_of_bonding": 3, "is_polar": false, "nearest_neighbours_Å": {"Co–Co": 2.45, "Co–Ni": 2.45, "Ni–Ni": 2.45}, "neighbours": {"Co": "4 Co at 2.45 Å and 8 Ni at 2.45 to 2.48 Å [anticuboctahedron]", "Ni1": "9 Ni at 2.45 to 2.48 Å and 3 Co (2 at 2.46 and 1 at 2.47 Å) [cuboctahedron]", "Ni2": "5 Co (1 at 2.45, 2 at 2.46 and 2 at 2.48 Å) and 7 Ni (2 at 2.45, 3 at 2.46 and 2 at 2.47 Å) [anticuboctahedron]"}, "lowest_mixture_of_other_formulas": [{"formula": "CoNi", "space_group": "Pmma", "share_of_atoms": 0.571, "formation_energy_eV_per_atom": -0.024, "structure_is_from": "our own calculations"}, {"formula": "CoNi8", "space_group": "I4/mmm", "share_of_atoms": 0.429, "formation_energy_eV_per_atom": -0.007, "structure_is_from": "Alexandria"}], "energy_above_that_mixture_meV_per_atom": 33}, "structure": {"cell": {"a": 4.289, "b": 2.454, "c": 6.194, "beta": 103.31}, "sites": [["Co", "2e", 0.0304, 0.25, 0.3353], ["Ni", "2e", 0.2486, 0.25, 0.9985], ["Ni", "2e", 0.472, 0.25, 0.6665]], "relaxed_in": "r²SCAN", "before_relaxation": {"source": "a calculated one from the Alexandria database", "space_group": "P2_1/m", "cell": {"a": 4.326, "b": 2.481, "c": 6.252, "beta": 103.29}, "sites": [["Co", "2e", 0.0293, 0.25, 0.3354], ["Ni", "2e", 0.2476, 0.25, 0.9983], ["Ni", "2e", 0.4722, 0.25, 0.6661]]}}, "notes_on_the_results": {"notes": ["Another structure of this formula, one from Alexandria in space group Immm, lies 28 meV per atom below the crystal. That structure has a formation energy of −0.011 eV per atom and 10.6 Å³ per atom, and is listed with 3 atoms in its primitive cell. On its own mesh of k-points, that structure's gap is zero in r²SCAN."]}, "run_times": {"relaxation_and_ground_state": ["The learned potential PET-OMat, first guess at the structure, which DFT may not use (6 atoms): 13 s on 4 vCPUs (AMD EPYC).", "r²SCAN single point, 14 runs (6 atoms): from 5 s (490 k-points, light settings) to 18 s (490 k-points, spin-polarised, light settings) on 4 vCPUs (AMD EPYC), summing to 2.6 min.", "r²SCAN single point, 28 runs (spin-polarised): from 6 s (12 atoms, 280 k-points, light settings) to 51 s (12 atoms, 702 k-points) on 16 vCPUs, summing to 5.3 min.", "r²SCAN relaxation, 5 runs (spin-polarised): from 12 s (12 atoms, 280 k-points, 5 steps) to 39 s (6 atoms, 1,344 k-points, 4 steps) on 16 vCPUs, summing to 1.9 min.", "r²SCAN single point with band energies, 2 runs (6 atoms, 1,344 k-points, spin-polarised): 11 s (bands at 440 k-points) and 12 s (bands at 439 k-points) on 16 vCPUs (AMD EPYC).", "Together these used 2.2 vCPU-hours."]}}